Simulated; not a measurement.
{"formula": "HfTiPt6", "space_group": "P4/mmm", "property": "plasma frequency and Fermi velocity", "method": {"name": "r²SCAN", "program": "The DFT code and BoltzTraP2 26.3.1", "known_error": "In our tests on 28 metals, its plasma frequencies missed the measured ones by 13% in the median and were mostly too high, most of all in the magnets Fe and FeSn, at 1.7 and 2.6 times the measured."}, "notes": ["BoltzTraP2 interpolated the bands from 1014 irreducible k-points. The sums over the Fermi surface are at 300 K, without spin–orbit coupling. The plasma frequency is Drude's, unscreened. All electrons are taken to have one mean free path λ, which isn't calculated. Correlations that make electrons heavier are left out."], "structure": {"cell": {"a": 3.967, "c": 7.923}, "sites": [["Hf", "1a", 0, 0, 0], ["Ti", "1b", 0, 0, 0.5], ["Pt", "1c", 0.5, 0.5, 0], ["Pt", "1d", 0.5, 0.5, 0.5], ["Pt", "4i", 0, 0.5, 0.2561]], "relaxed_in": "r²SCAN", "starting_structure": "a calculated one from the Alexandria database"}, "values": {"plasma_frequency_eV": 1.87, "rms_fermi_velocity_1e5_m_per_s": 3.64, "resistivity_times_mean_free_path_1e-16_ohm_m2": 63.5, "lowest_plasma_frequency_eV": 1.86, "highest_plasma_frequency_eV": 1.88, "resistivity_times_mean_free_path_along_best_axis_1e-16_ohm_m2": 62.2, "resistivity_times_mean_free_path_along_worst_axis_1e-16_ohm_m2": 66.4}, "ground_state": {"method": "r²SCAN", "program": "dft", "energy_above_hull_meV_per_atom": 9, "magnetic_order": "none"}, "notes_on_the_results": {"notes": ["The plasma frequency is 1.88 eV in the ab plane and 1.86 along c, with a root mean square of 1.87. On their own k-mesh, these sums have 0.16 states per eV and atom at the Fermi level.", "The resistivity times λ is 62.2 × 10⁻¹⁶ Ω m² in the ab plane and 66.4 along c, with a harmonic mean of 63.5."]}, "run_times": {"this_property": ["r²SCAN single point with band energies, 2 runs (8 atoms, 384 k-points): 15 s (bands at 72 k-points) and 25 s (bands at 165 k-points) on 4 vCPUs (AMD EPYC).", "r²SCAN single point with band energies, 5 runs (8 atoms, 384 k-points): from 10 s (bands at 400 k-points) to 18 s (bands at 1,014 k-points) on 16 vCPUs (AMD EPYC), summing to 73 s.", "BoltzTraP2, band interpolation and Boltzmann transport, 4 runs (8 atoms, 9 bands): from 4 s (72 irreducible k-points) to 14 s (1,014 irreducible k-points) on 4 vCPUs (Intel Xeon), summing to 30 s.", "Together these used 24 vCPU-minutes."]}}